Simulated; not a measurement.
{"about": "The threshold displacement energy is the least kinetic energy that one atom of a crystal has to be given for a defect to be left behind. It decides which ions and electrons damage the crystal in plasma etching, ion implantation and electron microscopy, and it depends strongly on the direction of the kick.", "case": "Sb, bonded to 6 Te, in Sb2Te3 (tetradymite structure), kicked in one direction (about 3° off the line of one of its bonds, away from that neighbour, 3° from pointing at a bonded neighbour)", "series": ["Displacing Sb, bonded to 6 Te, in Sb2Te3 (tetradymite structure), as the kick's direction (indexed in hexagonal axes) changes", "Displacing an atom A, bonded to 6 X, in crystals A2X3 of the tetradymite structure, with the kick's direction fixed (about 3° off the line of one of its bonds, away from that neighbour, 3° from pointing at a bonded neighbour), as the crystal changes"], "method": "Born–Oppenheimer molecular dynamics in r²SCAN, in VASP (plane waves to 300 eV, the PAW files Sb, Te, one mean-value k-point, no spin, and Gaussian smearing of 0.1 eV), in a cell of 140 atoms at the lattice constants of r²SCAN+rVV10. One atom of the relaxed crystal is given the kick, and our own velocity Verlet integrator moves the atoms on VASP's forces. Friction on the half of the atoms that lie farthest from the kick stands in for the rest of the crystal. A trajectory ends once every atom is back on a site of its own element, though not necessarily its first one, or once the damage has stopped changing. What is left is then relaxed, and counts as damage if an atom is still out of place and the cell lies over 0.5 eV above the perfect one. The kick is raised in strides of 20%, or more while no atom gets far, and the first stride that leaves damage is halved. Where an atom first went over 1.8 bonds and came back, at under two thirds of the threshold, the kicks 9.5% on either side are tried too. This is the bulk crystal, in which the next layer stops an atom that would leave a monolayer.", "limits": "The nuclei are classical and start at rest, with no thermal or zero-point motion, which would blur the threshold. The electrons stay in their lowest state without spin, so excited states and doping play no part. The cell as a whole is neutral, though a vacancy and an interstitial in it can take opposite charges. Damage counts as lasting if it's still there at the end, however small the barrier to its healing, so much of it may not survive at room temperature. A stronger kick doesn't always leave more damage, and a narrow window of damage can be missed between the kicks that were tried, or below them.", "tests_of_the_method": "The cell's size, the friction and the rules for ending a trajectory were tested without DFT, on 180 thresholds in eight classical models of Si, diamond, SiC, GaN, CdTe, quartz and MgO, against longer runs in cells of about 4,000 atoms with no friction, and with the damage relaxed in both. Of the thresholds for any damage, 60% were the same and 86% within 20%, but 8% differed by over a factor of 1.5, and those for a vacancy and an interstitial did about as well. In the same models a search in steps of 9.5% found a lower window of damage in a tenth of the cases, a median 30% lower. The PAW files' errors at short range are from two free atoms' energy in r²SCAN, in VASP at 400 eV, less that with all electrons, in PySCF. Of 24 relaxed vacancy–interstitial pairs that were drawn at random (in Al2O3, AlN, GaAs, Ge, MgO, Si3N4, SiC, SiGe, SiO2), and run for 0.5 ps at about 250 K, 24 lasted. ", "lab_check": "In crystals of this sort these thresholds haven't been checked against measurements. In oxides, the same method's least thresholds for O came out 60% and 72% under two measured ones.", "crystal_in_r²SCAN": {"name": "Sb2Te3 (tetradymite structure)", "axes_in_which_directions_are_indexed_Å": {"a": [4.286, 0.0, 0.0], "b": [-2.143, 3.712, 0.0], "c": [0.0, 0.0, 31.085]}, "volume_per_atom_Å³": 32.96, "masses_Da": {"Sb": 121.76, "Te": 127.6}, "shortest_distance_between_the_supercell's_images_Å": 17.2, "the_struck_atom's_bonds_Å": {"Te": [3.0, 3.0, 3.01, 3.17, 3.17, 3.18]}, "note": "The cell, and so its axes and volume, are r²SCAN+rVV10's.", "the_struck_atom's_Bader_charge": 0.59, "mean_Bader_charges": {"Sb": 0.59, "Te": -0.39}}, "direction": {"name": "about 3° off the line of one of its bonds, away from that neighbour, 3° from pointing at a bonded neighbour", "unit_vector": [0.675, 0.43, -0.599], "atoms_near_its_line": [{"element": "Te", "ahead_Å": 3.17, "aside_Å": 0.16}]}, "threshold_displacement_energy_in_r²SCAN": {"for_any_lasting_damage": {"eV": 21.6, "between_eV": [20.6, 22.6]}, "for_a_vacancy_and_an_interstitial": {"eV": 21.6, "between_eV": [20.6, 22.6]}, "about": "Each is the middle of the two kicks that it lies between. The second needs an empty site: one that is left over when as many sites as possible are each given an atom of their own, within 0.8 of their shortest bond, or 0.65 for an atom of another element that has a nearer site. The second is usually sought up to three times the first, or 153 eV. The first also counts switched bonds and swapped atoms, if they cost over 0.5 eV. Either counts damage among any of the crystal's elements, and not only the struck one."}, "kicks_tried_in_r²SCAN": [{"kick_eV": 6.91, "outcome": "no damage: the crystal healed", "farthest_move_of_the_struck_atom_Å": 1.21, "most_kinetic_energy_of_another_atom_eV": 4.1, "fs": 419, "steps": 67, "drift_in_energy_as_percent_of_the_kick": -0.2}, {"kick_eV": 9.95, "outcome": "no damage: the crystal healed", "farthest_move_of_the_struck_atom_Å": 1.32, "most_kinetic_energy_of_another_atom_eV": 6.4, "fs": 447, "steps": 78, "drift_in_energy_as_percent_of_the_kick": -0.5}, {"kick_eV": 11.9, "outcome": "no damage: the crystal healed", "farthest_move_of_the_struck_atom_Å": 1.38, "most_kinetic_energy_of_another_atom_eV": 8.0, "fs": 501, "steps": 90, "drift_in_energy_as_percent_of_the_kick": -0.6}, {"kick_eV": 14.3, "outcome": "no damage: the crystal healed", "farthest_move_of_the_struck_atom_Å": 1.44, "most_kinetic_energy_of_another_atom_eV": 9.9, "fs": 627, "steps": 114, "drift_in_energy_as_percent_of_the_kick": -1.2}, {"kick_eV": 17.2, "outcome": "no damage: the crystal healed", "farthest_move_of_the_struck_atom_Å": 1.5, "most_kinetic_energy_of_another_atom_eV": 12.4, "fs": 734, "steps": 132, "drift_in_energy_as_percent_of_the_kick": -1.2}, {"kick_eV": 20.6, "outcome": "no damage: the crystal healed", "farthest_move_of_the_struck_atom_Å": 1.56, "most_kinetic_energy_of_another_atom_eV": 15.2, "fs": 945, "steps": 165, "drift_in_energy_as_percent_of_the_kick": -1.2}, {"kick_eV": 22.6, "outcome": "damage (empty sites: 1 Te; atoms between sites or sharing one: 2 Te)", "farthest_move_of_the_struck_atom_Å": 1.59, "most_kinetic_energy_of_another_atom_eV": 16.9, "stored_energy_eV": 3.05, "fs": 1195, "steps": 201, "drift_in_energy_as_percent_of_the_kick": -0.8}, {"kick_eV": 24.8, "outcome": "damage (empty sites: 1 Te; atoms between sites or sharing one: 2 Te)", "farthest_move_of_the_struck_atom_Å": 1.62, "most_kinetic_energy_of_another_atom_eV": 18.8, "stored_energy_eV": 3.36, "fs": 1174, "steps": 202, "drift_in_energy_as_percent_of_the_kick": -1.4}], "course_of_the_weakest_damaging_kick_in_r²SCAN": {"kick_eV": 22.6, "columns": ["fs", "the struck atom's distance from its site, Å", "its kinetic energy, eV", "the cell's potential energy, eV"], "rows": [[6.76, 0.4, 22.26, 0.34], [10.56, 0.63, 21.59, 1.0], [16.42, 0.96, 18.87, 3.6], [22.98, 1.29, 11.48, 9.74], [35.27, 1.58, 0.36, 7.94], [51.51, 1.56, 0.25, 8.84], [77.58, 1.41, 0.45, 10.81], [113.13, 1.16, 0.45, 5.7], [173.32, 0.67, 0.46, 8.54], [257.43, 0.1, 0.17, 11.23], [384.93, 0.34, 0.13, 10.9], [579.93, 0.5, 0.09, 9.01], [864.93, 0.42, 0.14, 7.59]], "highest_potential_energy": {"eV": 12.92, "as_percent_of_the_kick": 57, "fs": 302.4, "the_struck_atom's_distance_from_its_site_Å": 0.07}, "most_kinetic_energy_of_another_atom": {"element": "Te", "eV": 16.93, "fs": 42.3}, "closest_approaches_Å": {"Sb–Sb": 2.62, "Sb–Te": 1.89, "Te–Te": 2.05}, "error_of_the_PAW_files_for_two_free_atoms_that_close_as_percent_of_the_kick": {"Sb–Te": 0.1, "Te–Te": 0.1}}, "what_it_leaves_in_r²SCAN": {"kick_eV": 22.6, "the_struck_atom_ends": "on its own site, 0.1 Å from its start", "empty_sites": [{"element": "Te", "from_the_struck_atom's_site_Å": 9.34}], "atoms_out_of_place": 2, "those_atoms": [{"atom": "another Te (number 98)", "moved_Å": 2.8, "nearest_site": "Te", "from_that_site_Å": 1.7, "from_the_nearest_empty_site_or_its_periodic_image_Å": 2.8, "shares_that_site_with_number": 133, "neighbours_Å": [["Te", 2.75], ["Sb", 2.91], ["Sb", 3.06], ["Te", 3.36], ["Te", 3.4]]}, {"atom": "another Te (number 133)", "moved_Å": 1.3, "nearest_site": "Te", "from_that_site_Å": 1.3, "from_the_nearest_empty_site_or_its_periodic_image_Å": 4.94, "shares_that_site_with_number": 98, "neighbours_Å": [["Te", 2.75], ["Sb", 2.87], ["Te", 3.24], ["Te", 3.26]]}], "atoms_that_took_a_like_atom's_site": 0, "stored_energy_eV": 3.05, "stored_as_percent_of_the_kick": 13}, "energies_by_method": {"about": "Single points in VASP, without spin, on the r²SCAN structures from the kick of 22.6 eV, each less the perfect cell's energy in the same method. They show how far the methods agree on the energies behind the threshold, and aren't thresholds themselves.", "potential_energy_of_its_highest_frame": {"r²SCAN": {"eV": 12.92}, "PBEsol": {"eV": 11.42, "percent_over_r²SCAN": -11.6}, "RPBE": {"eV": 12.46, "percent_over_r²SCAN": -3.5}, "HSE06": {"eV": 12.03, "percent_over_r²SCAN": -6.9}, "with_other_settings": {"r²SCAN on four k-points": {"eV": 12.78, "percent_over_r²SCAN": -1.0}}, "the_methods_agree_on_its_sign": true}, "energy_stored_in_the_relaxed_damage": {"r²SCAN": {"eV": 3.05}, "PBEsol": {"eV": 2.55, "percent_over_r²SCAN": -16.3}, "RPBE": {"eV": 2.88, "percent_over_r²SCAN": -5.4}, "HSE06": {"eV": 2.67, "percent_over_r²SCAN": -12.4}, "with_other_settings": {"r²SCAN on four k-points": {"eV": 3.0, "percent_over_r²SCAN": -1.5}}, "the_methods_agree_on_its_sign": true}, "spin": "In r²SCAN, a start from parallel moments on the atoms around the damage finds no lower state with spin."}, "projectiles_from_r²SCAN's_threshold_for_any_damage": {"about": "The least energy with which each could hand a free atom of this element 21.6 eV, in one head-on collision. These aren't a real ion's thresholds: it loses energy on its way in and pushes on several atoms at once, but in a compound can hand on more by way of another element's atom.", "ions_eV": {"H": 663.0, "He": 175.0, "B": 72.1, "F": 46.3, "Ar": 29.0, "As": 22.9, "Xe": 21.6}, "electron_keV": 708.0}, "structures": {"about": "Lengths are in Å, positions are Cartesian, and atoms are counted from 0.", "primitive_cell": {"symbols": ["Sb", "Sb", "Te", "Te", "Te"], "cell": [[2.1429, 1.2372, 10.3616], [-2.1429, 1.2372, 10.3616], [0.0, -2.4744, 10.3616]], "positions": [[0.0, 0.0, 12.3389], [0.0, 0.0, 18.7458], [0.0, 0.0, 0.0], [0.0, 0.0, 6.6796], [0.0, 0.0, 24.4051]]}, "struck_atom_of_the_primitive_cell": 0, "supercell_in_primitive_vectors": [[-4, 1, 2], [0, 3, -4], [0, -4, 3]], "struck_atom_of_the_supercell": {"number": 0, "starts_at": [-2.148, -13.607, -8.38]}, "supercell_after_the_kick_of_22.6_eV": {"symbols": ["Sb", "Sb", "Te", "Te", "Te", "Sb", "Sb", "Te", "Te", "Te", "Sb", "Sb", "Te", "Te", "Te", "Sb", "Sb", "Te", "Te", "Te", "Sb", "Sb", "Te", "Te", "Te", "Sb", "Sb", "Te", "Te", "Te", "Sb", "Sb", "Te", "Te", "Te", "Sb", "Sb", "Te", "Te", "Te", "Sb", "Sb", "Te", "Te", "Te", "Sb", "Sb", "Te", "Te", "Te", "Sb", "Sb", "Te", "Te", "Te", "Sb", "Sb", "Te", "Te", "Te", "Sb", "Sb", "Te", "Te", "Te", "Sb", "Sb", "Te", "Te", "Te", "Sb", "Sb", "Te", "Te", "Te", "Sb", "Sb", "Te", "Te", "Te", "Sb", "Sb", "Te", "Te", "Te", "Sb", "Sb", "Te", "Te", "Te", "Sb", "Sb", "Te", "Te", "Te", "Sb", "Sb", "Te", "Te", "Te", "Sb", "Sb", "Te", "Te", "Te", "Sb", "Sb", "Te", "Te", "Te", "Sb", "Sb", "Te", "Te", "Te", "Sb", "Sb", "Te", "Te", "Te", "Sb", "Sb", "Te", "Te", "Te", "Sb", "Sb", "Te", "Te", "Te", "Sb", "Sb", "Te", "Te", "Te", "Sb", "Sb", "Te", "Te", "Te"], "cell": [[-10.7144, -8.6604, -10.3616], [-6.4286, 13.6091, -10.3616], [8.5715, -12.3719, -10.3616]], "positions": [[-2.12, -13.59, -8.42], [-2.19, -13.66, -1.96], [-2.18, -13.67, -20.7], [-2.09, -13.53, -14.07], [-2.13, -13.6, 3.66], [-4.27, -9.95, -8.34], [-4.28, -9.86, -1.96], [-4.31, -9.8, -20.63], [-4.24, -9.89, -14.02], [-4.28, -9.89, 3.68], [-6.39, -6.23, -8.33], [-6.42, -6.09, -2.01], [-6.4, -6.1, -20.71], [-6.37, -6.22, -14.03], [-6.42, -6.12, 3.7], [-6.46, -8.65, 2.02], [-6.4, -8.7, 8.45], [-6.36, -8.72, -10.29], [-6.45, -8.6, -3.65], [-6.45, -8.69, 14.09], [-8.57, -2.48, -8.39], [-8.48, -2.34, -2.01], [-8.51, -2.42, -20.78], [-8.65, -2.54, -14.02], [-8.59, -2.45, 3.71], [-8.55, -4.89, 2.0], [-8.55, -4.97, 8.38], [-8.54, -4.99, -10.35], [-8.53, -4.85, -3.71], [-8.56, -4.93, 14.04], [-10.74, 1.22, -8.39], [-10.66, 1.25, -1.95], [-10.68, 1.24, -20.72], [-10.78, 1.28, -13.96], [-10.82, 1.13, 3.8], [-2.14, -6.19, -8.35], [-2.21, -6.15, -2.02], [-2.15, -6.13, -20.72], [-2.15, -6.21, -14.06], [-2.13, -6.2, 3.62], [-2.18, -8.66, 1.95], [-2.2, -8.63, 8.33], [-2.17, -8.68, -10.26], [-2.21, -8.65, -3.71], [-2.2, -8.65, 14.13], [-4.29, -2.48, -8.39], [-4.33, -2.34, -2.03], [-4.28, -2.4, -20.72], [-4.28, -2.52, -14.07], [-4.26, -2.48, 3.71], [-4.31, -4.95, 1.96], [-4.26, -4.96, 8.39], [-4.3, -4.95, -10.35], [-4.32, -4.86, -3.72], [-4.3, -4.91, 14.05], [-6.44, 1.23, -8.41], [-6.27, 1.64, -1.9], [-6.4, 1.28, -20.65], [-6.5, 1.18, -14.07], [-6.47, 1.2, 3.81], [-6.43, -1.21, 2.04], [-6.44, -1.29, 8.32], [-6.44, -1.25, -10.4], [-6.38, -1.0, -3.66], [-6.4, -1.18, 13.98], [-8.66, 2.42, 2.14], [-8.61, 2.43, 8.31], [-8.59, 2.46, -10.4], [-8.51, 2.53, -3.65], [-8.52, 2.48, 13.97], [2.08, -8.7, 1.76], [1.83, -9.19, 8.49], [1.94, -8.67, -10.09], [2.11, -8.68, -3.73], [2.12, -8.63, 14.13], [-0.01, -2.45, -8.4], [0.02, -2.55, -2.01], [-0.07, -2.4, -20.81], [0.04, -2.55, -14.04], [-0.04, -2.53, 3.64], [-0.11, -4.94, 1.78], [0.01, -4.97, 8.46], [-0.03, -4.95, -10.31], [-0.04, -4.94, -3.74], [-0.02, -4.88, 14.08], [-2.13, 1.21, -8.55], [-1.95, 1.1, -1.83], [-2.15, 1.31, -20.69], [-2.14, 1.2, -14.09], [-2.15, 1.23, 3.74], [-2.2, -1.22, 2.0], [-2.12, -1.25, 8.36], [-2.14, -1.29, -10.45], [-2.14, -1.16, -3.68], [-2.15, -1.17, 13.98], [-4.35, 2.49, 2.08], [-4.27, 2.42, 8.33], [-4.31, 2.43, -10.49], [-2.36, 4.5, -3.74], [-4.28, 2.42, 13.74], [-6.44, 6.26, 2.11], [-6.44, 6.16, 8.32], [-6.49, 6.19, -10.47], [-6.4, 6.08, -3.58], [-6.58, 6.17, 13.76], [6.48, -8.63, 1.85], [6.5, -8.9, 8.47], [6.38, -8.7, -10.21], [6.45, -8.64, -3.72], [6.46, -8.66, 14.07], [4.28, -5.01, 1.9], [4.27, -4.84, 8.53], [4.26, -5.0, -10.26], [4.31, -4.95, -3.72], [4.29, -4.93, 14.05], [2.18, -1.31, 2.1], [2.14, -1.09, 8.45], [2.14, -1.23, -10.35], [2.2, -1.27, -3.69], [2.13, -1.2, 14.04], [-0.04, 2.49, 2.04], [0.03, 2.53, 8.34], [0.03, 2.46, -10.47], [0.21, 2.28, -3.59], [-0.02, 2.52, 14.02], [0.04, 0.03, 12.33], [0.17, -0.11, 18.77], [0.01, -0.02, -0.04], [0.03, 0.03, 6.68], [0.02, -0.04, 24.44], [-2.16, 6.16, 2.0], [-2.09, 6.19, 8.33], [-2.13, 6.19, -10.47], [-2.86, 7.18, -4.12], [-2.2, 6.13, 13.97], [-4.28, 9.84, 1.92], [-4.24, 9.85, 8.36], [-4.31, 9.9, -10.43], [-4.33, 10.01, -3.56], [-4.32, 9.8, 14.08]]}}, "run_times": ["r²SCAN+rVV10 relaxation of the crystal's own cell in VASP (5 atoms): 5,179 s on 16 vCPUs (AMD EPYC).", "r²SCAN relaxation in VASP (140 atoms): 598 s on 32 vCPUs (AMD EPYC).", "a leg of a r²SCAN trajectory in VASP, 20 runs (140 atoms): 295 to 3,702 s each on 32 vCPUs (AMD EPYC, Intel Xeon).", "r²SCAN relaxation after a trajectory, in VASP, 2 runs (140 atoms): 804 to 1,150 s each on 32 vCPUs (AMD EPYC).", "single points in VASP (r²SCAN, PBEsol, RPBE), 3 runs (140 atoms): 188 to 326 s each on 32 vCPUs (AMD EPYC, Intel Xeon).", "single point in VASP (r²SCAN), 4 runs (140 atoms): 374 to 879 s each on 32 vCPUs (AMD EPYC).", "single points in VASP (r²SCAN, HSE06), 3 runs (140 atoms): 4,157 to 4,995 s each on 32 vCPUs (AMD EPYC, Intel Xeon).", "r²SCAN single point in VASP, with Bader's charges by critic2 (140 atoms): 302 s on 32 vCPUs (Intel Xeon)."]}